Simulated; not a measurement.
{"formula": "Eu2Ni4GeSi3", "space_group": "P4mm", "property": "magnetic ground state among collinear orders", "method": {"name": "r²SCAN", "program": "dft", "known_error": "On compounds whose moments are Eu's in our tests, it told rightly whether a magnet has a net moment or is an antiferromagnet in 40 of 65, gave a net moment to 25 of the 51 antiferromagnets, and gave moments to all 6 that have no magnetic order. Its competing phases and elements may have used any of our builds. Put on one zero, their energies agreed within 0.13 meV per atom in nine of ten, but about one magnetic run in fifty ended in another state."}, "notes": ["The moments are spins alone, and a site's is that within a sphere whose radius is about 0.4 of its atom's shortest bond.", "A label such as Eu1 counts that element's sites, in the structure's order.", "r²SCAN puts Eu's filled 4f levels too high, which narrows the gap of a compound of divalent Eu or closes it, and its volume can be 5% too small. It also binds trivalent Eu too weakly, by about 0.6 eV for each Eu atom beyond its usual error, in our test against measurement.", "r²SCAN can choose the wrong magnetic order in a metal."], "caution": "Some of these results are doubtful; see the notes after them.", "values": {"magnetic_order": "antiferromagnetic", "kind_of_order_is_decided_in_this_method": true, "net_moment_μB_per_formula_unit": 0.0, "site_moments_μB": {"Eu1": [6.65, -6.65], "Eu2": [6.68, -6.68]}, "list_of_orders": [{"order": "the ground state's order (spins opposed in all of the Eu1–Eu1 pairs at 4.03 Å, all of the Eu2–Eu2 pairs at 4.03 Å, half of the Eu1–Eu2 pairs at 5.63 Å and half at 5.69 Å)", "energy_meV_per_magnetic_atom": -19.3}, {"order": "spins opposed in all of the Eu1–Eu1 pairs at 4.03 Å, none of the Eu2–Eu2 pairs at 4.03 Å, half of the Eu1–Eu2 pairs at 5.63 Å and half at 5.69 Å", "energy_meV_per_magnetic_atom": -16.9}, {"order": "spins opposed in none of the Eu1–Eu1 pairs at 4.03 Å, all of the Eu2–Eu2 pairs at 4.03 Å, half of the Eu1–Eu2 pairs at 5.63 Å and half at 5.69 Å", "energy_meV_per_magnetic_atom": -15.7}, {"order": "parallel spins", "energy_meV_per_magnetic_atom": 0}]}, "structure": {"cell": {"a": 4.025, "c": 9.793}, "sites": [["Eu", "1a", 0, 0, 0], ["Eu", "1b", 0.5, 0.5, 0.4967], ["Ni", "2c", 0.5, 0, 0.2471], ["Ni", "2c", 0.5, 0, 0.7548], ["Ge", "1a", 0, 0, 0.6282], ["Si", "1a", 0, 0, 0.3595], ["Si", "1b", 0.5, 0.5, 0.1315], ["Si", "1b", 0.5, 0.5, 0.8689]], "relaxed_in": "r²SCAN", "starting_structure": "a guess, made by putting other elements into another crystal's structure, and relaxing or resizing it with learned potentials"}, "ground_state": {"method": "r²SCAN", "program": "dft", "energy_above_hull_meV_per_atom": 16}, "notes_on_the_results": {"notes": ["By their coarse meshes of k-points, the list's energies can be several meV off.", "Spins are opposed in all of the Eu1–Eu1 pairs at 4.03 Å and in all of the Eu2–Eu2 pairs at 4.03 Å. The spins form alternating (110) layers, 2.8 Å apart.", "This is the lowest state found from eight collinear starts. The list's distances and energies, per Eu, are from rougher runs with fewer k-points, on the structure relaxed from parallel spins. With the two compared states relaxed and with the full k-points, this state lies 21 meV per Eu below parallel spins. The list leaves out further states, from −13.6 up."]}}